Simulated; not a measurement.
{"formula": "Sr2SiO4", "space_group": "P2_1/c", "property": "Bader charges", "method": {"name": "r²SCAN, with Bader's analysis of the density", "program": "our DFT code", "known_error": "In our tests on over 100 crystals, our DFT code's and VASP's mean charges of an element differed by 0.01 e in the median, and by about 0.3 e at most, in perchlorates, where our DFT code's match a calculation with all the electrons."}, "notes": ["A Bader charge is not an oxidation state: in a salt it's usually smaller, and in an alloy it also counts how the atoms share the space.", "Our own script averages the atoms' charges, and gives any maximum of the density on a bond between two like atoms of a non-metal or metalloid to those atoms.", "The remaining notes are on the crystal's structure and ground state.", "The gap in r²SCAN is typically 20 to 30% too narrow, by our tests."], "values": {"mean_charges_e": {"Sr": 1.63, "Si": 3.29, "O": -1.64}, "mean_basin_volumes_Å3": {"Sr": 16.4, "Si": 2.8, "O": 15.6}}, "structure": {"cell": {"a": 5.673, "b": 7.089, "c": 11.01, "beta": 117.85}, "sites": [["Sr", "4e", 0.0296, 0.0003, 0.3026], ["Sr", "4e", 0.3135, 0.1579, 0.0767], ["Si", "4e", 0.3395, 0.7212, 0.0813], ["O", "4e", 0.155, 0.6774, 0.6412], ["O", "4e", 0.2429, 0.6816, 0.4292], ["O", "4e", 0.2909, 0.0042, 0.5698], ["O", "4e", 0.3459, 0.2308, 0.8221]], "relaxed_in": "r²SCAN", "starting_structure": "a calculated one from the Materials Project"}, "ground_state": {"method": "r²SCAN", "program": "our DFT code", "energy_above_hull_meV_per_atom": 0, "magnetic_order": "none"}, "run_times": {"this_property": ["Our DFT code, r²SCAN single point with Bader charges (28 atoms, 96 k-points): 20 s on 16 vCPUs (Intel Xeon)."]}}